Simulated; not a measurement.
{"formula": "Sr2Sb2O7", "space_group": "Imma", "property": "Seebeck coefficient against doping and temperature", "of": {"carriers": "electrons"}, "method": {"name": "Boltzmann equation at a constant relaxation time, on HSE06's bands with spin–orbit coupling, as our own script fitted them to its levels and r²SCAN's", "program": "The DFT code and BoltzTraP2 26.3.1"}, "notes": ["BoltzTraP2 interpolated the bands from 130 k-points that symmetry leaves distinct, and misses further points near the edges by about 1 meV.", "Each mass is that of one parabolic band with as many electrons and the same conductivity or Seebeck coefficient.", "The values without an axis are for grains of all orientations side by side.", "While one sign of carrier conducts, the coefficient depends on how the relaxation time changes with energy, and not on its length. The second set of values has scattering in proportion to the density of states, which in doped crystals missed measurements by more, nearly always falling short, and sometimes had the wrong sign.", "The highest power factor is sought among the dopings of 10¹⁷ to 10²¹ per cm³ that give the coefficient the carriers' own sign, and leave the Fermi level within 0.5 eV of the gap.", "Doping only moves the Fermi level in the static crystal's bands, which is crude at 10²¹ per cm³. Phonon drag and polarons are left out, and whether the crystal can be so doped or so heated isn't calculated.", "The remaining notes are on the crystal's structure and ground state.", "The gap in r²SCAN is typically 20 to 30% too narrow, by our tests."], "caution": "Some of these results are doubtful; see the notes after them.", "values": {"net_doping_per_cm3": [1e+18, 1e+19, 1e+20, 1e+21], "seebeck_coefficient_microvolt_per_K": {"300 K": [-352, -167, -47, null], "600 K": [-442, -248, -90, null], "900 K": [-495, -300, -126, null]}, "seebeck_coefficient_with_scattering_by_density_of_states_microvolt_per_K": {"300 K": [-303, -127, -28, null], "600 K": [-393, -202, -58, null], "900 K": [-445, -251, -86, null]}, "seebeck_coefficient_by_axis_microvolt_per_K": {"a": {"300 K": [-352, -167, -48, null], "600 K": [-443, -250, -91, null], "900 K": [-497, -301, -128, null]}, "b": {"300 K": [-352, -167, -47, null], "600 K": [-442, -249, -91, null], "900 K": [-496, -300, -127, null]}, "c": {"300 K": [-351, -166, -46, null], "600 K": [-440, -247, -88, null], "900 K": [-493, -298, -124, null]}}, "conductivity_over_relaxation_time_1e18_per_ohm_m_s": {"300 K": [0.084, 0.83, 7.7, null], "600 K": [0.081, 0.81, 7.6, null], "900 K": [0.079, 0.78, 7.5, null]}, "conductivity_over_relaxation_time_by_axis_1e18_per_ohm_m_s": {"a": {"300 K": [0.082, 0.81, 7.7, null], "600 K": [0.08, 0.79, 7.6, null], "900 K": [0.078, 0.78, 7.5, null]}, "b": {"300 K": [0.089, 0.88, 8.3, null], "600 K": [0.087, 0.86, 8.2, null], "900 K": [0.084, 0.84, 8.1, null]}, "c": {"300 K": [0.08, 0.79, 7.2, null], "600 K": [0.077, 0.76, 7.1, null], "900 K": [0.074, 0.74, 6.9, null]}}, "fermi_level_above_the_conduction_band_bottom_eV": {"300 K": [-0.04, 0.04, 0.23, null], "600 K": [-0.13, 0.0, 0.21, null], "900 K": [-0.25, -0.06, 0.2, null]}, "conductivity_mass_in_electron_masses": {"300 K": [0.34, 0.34, 0.36, null], "600 K": [0.35, 0.35, 0.37, null], "900 K": [0.36, 0.36, 0.38, null]}, "seebeck_mass_in_electron_masses": {"300 K": [0.33, 0.33, 0.34, null], "600 K": [0.33, 0.34, 0.34, null], "900 K": [0.34, 0.34, 0.35, null]}, "highest_power_factor_over_relaxation_time_1e10_W_per_m_K2_s": {"300 K": 2.4, "600 K": 6.6, "900 K": 12}, "doping_at_that_power_factor_per_cm3": {"300 K": 2e+19, "600 K": 5e+19, "900 K": 9e+19}, "seebeck_coefficient_at_that_power_factor_microvolt_per_K": {"300 K": -130, "600 K": -132, "900 K": -136}, "gap_of_these_bands_eV": 3.34}, "structure": {"cell": {"a": 7.483, "b": 10.4, "c": 7.713}, "sites": [["Sr", "4a", 0, 0, 0], ["Sr", "4c", 0.25, 0.25, 0.25], ["Sb", "4b", 0, 0, 0.5], ["Sb", "4d", 0.25, 0.25, 0.75], ["O", "4e", 0, 0.25, 0.8467], ["O", "8h", 0, 0.0913, 0.2819], ["O", "16j", 0.203, 0.1188, 0.5695]], "relaxed_in": "r²SCAN", "starting_structure": "a calculated one from the Materials Project"}, "ground_state": {"method": "r²SCAN", "program": "dft", "energy_above_hull_meV_per_atom": 0, "magnetic_order": "none"}, "notes_on_the_results": {"notes": ["The bands are r²SCAN's, corrected by a fit to HSE06's own levels at 36 k-points. Near the edges the fit misses a point that is left out of it by about 4 meV, on average.", "The bands have a gap of 3.34 eV, against a gap of 2.31 eV in r²SCAN with spin–orbit coupling.", "Within 0.3 eV of their bottom, the conduction bands have minima at Γ (one valley).", "A null Seebeck coefficient at one doping is where the Fermi level would lie over 0.5 eV beyond the gap, which wasn't calculated."], "on_the_method": {"known_error": "In our only tests with gaps over 1 eV in r²SCAN, on three oxides and TiCoSb, whose gaps reach 2.2 eV, it fell short of all 14 measured coefficients, typically by a third."}}, "run_times": {"this_property": ["r²SCAN+SOC single point with band energies, 5 runs (22 atoms, 3×3×3 k-mesh): from 8 s (bands at 6 k-points) to 42 s (bands at 56 k-points) on 16 vCPUs (AMD EPYC), summing to 2.4 min.", "Gaussian-process model of a hybrid's correction to the bands, 3 runs: 1 s each on 4 vCPUs (AMD EPYC), summing to 3 s.", "HSE06+SOC single point with band energies, 4 runs (22 atoms, 16 k-points, light settings): from 92 s to 2.2 min (both of those: bands at 6 k-points) on 32 vCPUs (AMD EPYC), summing to 7.9 min.", "BoltzTraP2, band interpolation and Boltzmann transport (22 atoms, 14 bands, 130 irreducible k-points): 4 s on 4 vCPUs (AMD EPYC).", "BoltzTraP2, band interpolation and search for valleys (22 atoms, 14 bands, 130 irreducible k-points): 3 s on 4 vCPUs (AMD EPYC).", "Together these used 4.9 vCPU-hours."]}}